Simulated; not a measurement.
{"property": "how strain changes a hop's barrier", "host": "α-quartz", "formula": "SiO2", "defect": "an interstitial S", "symbol": "S_i", "method": "Plane-wave PAW DFT, in a supercell of 144 sites with one k-point away from Γ, Gaussian smearing of 0.01 eV and no symmetry, at 0 K and without vibrations, dispersion or spin–orbit coupling. The starts are the lowest form and the highest saddle of the lowest path for long-range travel that a search with elastic bands had found in r²SCAN, without strain and with an older build. r²SCAN relaxed the atoms to 0.005 eV/Å without strain, and to 0.01 at each strain of the series. The saddle, to twice those forces, came from a minimum-mode search that tested its curvature and order once but not its ends, and was mostly followed by relaxations across that mode and our own Newton steps along it. HSE06 and PBEsol each moved the atoms again, without strain. Each method has its own lattice and elastic constants, and its cutoff's middle is 570 eV in r²SCAN, 510 eV in HSE06 and 510 eV in PBEsol. Each relaxed cell was searched for lower electronic states. A strained one starts from the unstrained structure and magnetic order, so another form may come lower under strain. Dipoles come from the stress less the perfect supercell's, averaged over the defect's own symmetry. Charged formation energies have Kumagai and Oba's correction, with r²SCAN's static permittivity and its slope in the strain. Their dipoles take the band edge's own slope, in place of the program's estimated offset. A barrier is a plain difference of energies.", "known_error": "This kind missed its check against measurements. The main methods missed five measured migration volumes, all small, by 93% of their mean size on average. Only one was in a host with a gap, germanium, where r²SCAN has the right sign but over twice the size. No saddle's anisotropy was checked. A migration volume can depend on the supercell's size, mostly in oxides and Ge. In r²SCAN a larger supercell changed 13 of 77 migration volumes by over 10% and 0.5 Å³, with a median of 19% among those. Ten of them were among the 32 in oxides, and two among the five in Ge.", "definitions": "Strain and stress are positive in tension. The conventional cell's a lies along x and its b in the plane of x and y, and tensors are listed as xx, yy, zz, yz, xz and xy. The elastic dipole is minus the formation energy's slope in the strain, with the atoms' chemical potentials fixed. The relaxation volume is that energy's slope in the pressure, where 1 Å³ is 6.24 meV/GPa. It's the crystal's change of volume at a fixed number of sites. An atom's listed neighbours are only its nearest, and may leave out bonds that are over about a tenth longer. A charged defect's values depend on where its electrons go, and have the Fermi level tied to the valence band's top unless they name the conduction band. Where a strain splits either edge, dipoles and slopes take its mean. The barrier is the saddle's energy over the lowest form's, which needn't lie beside it, and leaves out the defect's formation. The migration dipole is the saddle's less the mean over the lowest form's orientations, and a positive migration volume means that pressure raises the barrier. Under biaxial strain the crystal is a film on the named plane with a free face, and under uniaxial stress a bar along the named direction with free sides, both by linear elasticity. Slopes are for the printed orientation under each equivalent plane or direction. The series takes at each sign the one that lowers the energy most, as if the defect could turn, and does so for the form and the saddle separately, so it gives the easiest copy of this hop, which needn't be enough for long-range travel. The barrier's slopes hold only while a strain splits the lowest form's orientations by less than kT.", "notes": ["In this host relaxation volumes, and the slopes that follow from them, can depend on the supercell's size. In r²SCAN a larger supercell changed 5 of 14 tested states' relaxation volumes in this host by 12 to 26%.", "Another saddle on the path lay within 0.15 eV of this one, and could become the highest under strain.", "Another form lay within 0.15 eV of the lowest, and could fall below it under strain.", "Another path's top lay within 0.15 eV of this saddle, and could come lower under strain.", "This charge needn't be the stable one at a given Fermi level.", "Without strain, one such path runs only along one line, or any equivalent one, and the search found none as low that spreads further.", "At a biaxial strain of -2% in r²SCAN, the saddle may have changed its form, as an atom moved 0.39 Å.", "The series has no value for the saddle at a biaxial strain of +2%, since its run didn't finish."], "host_crystal": {"space_group": "P3_221", "a_b_c_Å": {"r²SCAN": [4.919, 4.919, 5.416], "HSE06": [4.982, 4.982, 5.467], "PBEsol": [4.949, 4.949, 5.441]}, "volume_per_atom_Å3": {"r²SCAN": 12.61, "HSE06": 13.06, "PBEsol": 12.82}, "bulk_modulus_GPa": {"r²SCAN": 38, "HSE06": 32, "PBEsol": 31}, "elastic_constants_in_r²SCAN_GPa": {"C11": 86, "C12": 9, "C13": 12, "C14": 18, "C24": -18, "C33": 106, "C44": 59, "C56": 18, "C66": 39}, "band_gap_eV": {"r²SCAN": 6.61, "HSE06": 7.7, "PBEsol": 5.73}, "gap_under_pressure_meV_per_GPa": {"r²SCAN": 93.1, "HSE06": 105.0, "PBEsol": 78.1}}, "lowest_form": {"charge": -2, "net_spin_μB": 0, "structure_in_r²SCAN": {"point_group_within_0.1_Å": "1", "in_words": "One S lies between the sites, with 2 Si at 2.12 to 2.26 Å. One O lies between the sites, with 2 Si at 1.66 to 1.74 Å. One O lies between the sites, with 2 Si at 1.59 to 1.73 Å. A site of O, which in the perfect crystal has 2 neighbours at a mean 1.61 Å, is empty, with 1 Si at 1.48 Å and 1 Si at 1.66 Å from its middle. A site of O, which in the perfect crystal has 2 neighbours at a mean 1.61 Å, is empty, with 2 Si at 1.43 to 1.58 Å from its middle. The host's other largest moves are O by 0.45 Å and O by 0.34 Å.", "nearest_atoms_Å": ["O 0.83 0.26 0.38", "S -1.57 0.95 1.08", "O 0.57 -1.23 -1.43", "Si -0.49 -0.47 -0.30", "Si 0.42 1.65 1.35", "Si 1.67 -0.38 -2.20", "O 1.97 -1.23 -3.56", "O -0.20 3.13 2.08"]}, "Bader_charges_and_volumes_in_r²SCAN": "S -1.44 e and 26.8 Å³; O -1.66 e and 14.6 Å³; O -1.66 e and 15.9 Å³; the perfect host's O -1.68 e and 17.6 Å³; the perfect host's Si +3.37 e and 2.7 Å³", "elastic_dipole_eV": {"r²SCAN": [4.4, 11.8, 8.1, 0.9, 0.1, 0.8], "HSE06": [2.5, 10.0, 7.0, 0.4, -0.3, 0.4], "PBEsol": [2.6, 10.1, 5.5, 0.8, 0.5, 0.9]}, "relaxation_volume_Å3": {"r²SCAN": 34.0, "HSE06": 32.4, "PBEsol": 31.6}, "relaxation_volume_with_the_Fermi_level_at_the_conduction_band_Å3": {"r²SCAN": 4.2, "HSE06": -1.3, "PBEsol": 6.6}}, "saddle": {"charge": -2, "net_spin_μB": 0, "structure_in_r²SCAN": {"point_group_within_0.1_Å": "1", "in_words": "One S lies between the sites, with 1 Si at 2.08 Å. One O lies between the sites, with 1 Si at 1.57 Å and 1 Si at 1.76 Å. One O lies between the sites, with 1 Si at 1.56 Å and 1 Si at 1.76 Å. A site of O, which in the perfect crystal has 2 neighbours at a mean 1.61 Å, is empty, with 1 Si at 1.61 Å and 1 Si at 1.76 Å from its middle. A site of O, which in the perfect crystal has 2 neighbours at a mean 1.61 Å, is empty, with 2 Si at 1.62 to 1.76 Å from its middle. The host's other largest moves are O by 0.70 Å, O by 0.65 Å, O by 0.52 Å and O by 0.45 Å.", "nearest_atoms_Å": ["O 0.88 -1.53 -0.85", "O 0.76 1.55 0.87", "S -1.30 -0.02 -0.10", "Si -0.03 2.39 1.92", "Si 0.00 -2.39 -1.83", "Si 0.78 0.01 0.01", "O 1.11 -3.00 -2.87", "O 1.10 2.88 2.99", "O -3.73 0.70 -1.15", "O -3.63 -0.69 1.34"]}, "Bader_charges_and_volumes_in_r²SCAN": "S -1.41 e and 28.7 Å³; O -1.68 e and 15.6 Å³; O -1.68 e and 15.7 Å³", "elastic_dipole_eV": {"r²SCAN": [6.9, 10.5, 9.3, 0.2, -2.0, 0.6], "HSE06": [4.2, 10.4, 9.6, -0.6, -0.7, 0.2], "PBEsol": [3.9, 6.9, 6.3, 0.6, -2.6, 1.0]}, "relaxation_volume_Å3": {"r²SCAN": 37.3, "HSE06": 39.8, "PBEsol": 29.3}, "relaxation_volume_with_the_Fermi_level_at_the_conduction_band_Å3": {"r²SCAN": 7.5, "HSE06": 6.1, "PBEsol": 4.3}}, "hop": {"largest_moves_between_its_ends": "S by (0.0, -1.8, -0.9) Å, O by (1.1, -0.3, -0.5) Å and O by (-1.1, -0.3, -0.5) Å", "barrier_eV": {"r²SCAN": 0.44, "HSE06": 0.46, "PBEsol": 0.52}, "migration_dipole_eV": {"r²SCAN": [-1.3, 2.4, 1.2, 0.2, -2.0, 0.6], "HSE06": [-2.1, 4.1, 2.6, -0.6, -0.7, 0.2], "PBEsol": [-2.5, 0.5, 0.8, 0.6, -2.6, 1.0]}, "migration_volume_Å3": {"r²SCAN": 3.1, "HSE06": 7.4, "PBEsol": -2.5}, "slopes_of_the_barrier": {"meV_per_%_of_biaxial_strain": {"(0 0 1)": {"r²SCAN": -8, "HSE06": -16, "PBEsol": 21}}, "meV_per_%_of_strain_under_uniaxial_stress": {"[1 0 0]": {"r²SCAN": 19, "HSE06": 22, "PBEsol": 29}, "[1 1 0]": {"r²SCAN": -27, "HSE06": -27, "PBEsol": -19}, "[0 1 0]": {"r²SCAN": -2, "HSE06": -19, "PBEsol": 18}}}, "classical_rates_with_an_assumed_prefactor_of_1e13_per_s": {"at_400_°C": {"log10_of_hops_per_s": {"r²SCAN": 9.7, "HSE06": 9.6, "PBEsol": 9.1}, "factor_at_1_GPa_of_pressure": {"r²SCAN": 0.71, "HSE06": 0.45, "PBEsol": 1.3}, "range_of_the_methods_in_decades": 0.6}}}, "agreement_of_the_methods": "Each of the defect's volumes and slopes has 3 methods. Of the 9 that aren't close to zero, they differ on the sign of 4 (the volume of the lowest form at the conduction band, the migration volume, the biaxial slope for the barrier on (0 0 1) and the uniaxial slope for the barrier on [0 1 0]), and their range is a median 43% of the largest size.", "series_in_r²SCAN": {"hydrostatic_pressure": {"volume_change_%": [-1.5, 0.0, 1.5], "pressure_GPa": [0.59, 0.0, -0.55], "lowest_form": {"mean_distance_from_S_to_its_2_nearest_Si_Å": [2.19, 2.191, 2.194]}, "saddle": {"mean_distance_from_S_to_its_1_nearest_Si_Å": [2.085, 2.081, 2.076]}, "barrier_eV": [0.45, 0.441, 0.426]}, "biaxial_strain_on_(0 0 1)": {"strain_%": [-2.0, -1.0, 0.0, 1.0, 2.0], "stress_GPa": [-2.01, -0.96, 0.0, 0.89, 1.7], "volume_change_per_unit_strain": 1.77, "lowest_form": {"mean_distance_from_S_to_its_2_nearest_Si_Å": [2.185, 2.188, 2.191, 2.195, 2.2]}, "saddle": {"mean_distance_from_S_to_its_1_nearest_Si_Å": [2.096, 2.086, 2.081, 2.079, null]}, "barrier_eV": [0.445, 0.447, 0.441, 0.431, null]}, "uniaxial_stress_along_[1 0 0]_unless_another_is_named": {"strain_%": [-1.0, 0.0, 1.0], "stress_GPa": [-0.77, 0.0, 0.77], "volume_change_per_unit_strain": 0.74, "lowest_form": {"direction": ["[1 0 0]", null, "[1 1 0]"], "mean_distance_from_S_to_its_2_nearest_Si_Å": [2.188, 2.191, 2.192]}, "saddle": {"direction": ["[1 0 0]", null, "[1 1 0]"], "mean_distance_from_S_to_its_1_nearest_Si_Å": [2.081, 2.081, 2.077]}, "barrier_eV": [0.473, 0.441, 0.448]}}, "run_times": ["r²SCAN relaxation and search for lower states of the perfect supercell, in the DFT code (144 atoms): 97 s on 8 vCPUs (AMD EPYC).", "r²SCAN relaxation and search for lower states, in the DFT code (145 atoms): 123 s on 8 vCPUs (AMD EPYC).", "r²SCAN relaxations and searches for lower states under strain of the perfect supercell, in the DFT code, 4 runs (144 atoms): 152 to 279 s each on 8 vCPUs (AMD EPYC).", "r²SCAN relaxations and searches for lower states under strain, in the DFT code (145 atoms): 776 s on 8 vCPUs (AMD EPYC).", "r²SCAN saddle search and search for lower states, in the DFT code (145 atoms): 690 s on 8 vCPUs (AMD EPYC).", "r²SCAN saddle searches and searches for lower states under strain, in the DFT code (145 atoms): 3,671 s on 8 vCPUs (Intel Xeon).", "HSE06 relaxation and search for lower states of the perfect supercell, in the DFT code (144 atoms): 24 s on one H200.", "HSE06 relaxation and search for lower states, in the DFT code (145 atoms): 24 s on one H200.", "HSE06 saddle search and search for lower states, in the DFT code (145 atoms): 72 s on one H200.", "PBEsol relaxation and search for lower states of the perfect supercell, in the DFT code (144 atoms): 44 s on 8 vCPUs (AMD EPYC).", "PBEsol relaxation and search for lower states, in the DFT code (145 atoms): 123 s on 8 vCPUs (Intel Xeon).", "PBEsol saddle search and search for lower states, in the DFT code (145 atoms): 97 s on 8 vCPUs (Intel Xeon)."]}